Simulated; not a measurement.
{"formula": "MgTiO3", "space_group": "R-3", "property": "the elastic constants, and the bulk, shear and Young's moduli", "method": {"name": "small strains, starting from the crystal as relaxed in vdW-DF3-opt2", "program": "VASP 6.6.1", "run_in": "vdW-DF3-opt2", "as_run": ["VASP strained the relaxed crystal, in vdW-DF3-opt2."], "in_general": "The cell is strained slightly along each independent direction, its atoms are relaxed, and the elastic constants are read from the stresses, in the ground state's own method and magnetic order. The moduli are Hill's means for a dense polycrystal at 0 K. They say how a perfect crystal gives at first, and nothing of when it yields or breaks. Our DFT code, VASP or ABINIT gives the forces and stresses, and our own scripts fit the constants to them. Outside our DFT code they also relax the atoms, and they correct VASP's stress for its cutoff."}, "notes": ["VASP strained the relaxed crystal, in vdW-DF3-opt2."], "values": {"bulk_modulus_in_GPa": 170, "shear_modulus_in_GPa": 90, "Young's_modulus_in_GPa": 229}, "structure": {"cell": {"a": 5.064, "c": 13.903}, "sites": [["Mg", "6c", 0, 0, 0.145], ["Ti", "6c", 0, 0, 0.356], ["O", "18f", 0.0176, 0.3717, 0.9199]], "relaxed_in": "vdW-DF3-opt2", "starting_structure": "a measured one from the Crystallography Open Database"}, "notes_on_the_results": {"notes": ["Elastic constants in GPa (atoms relaxed under strains of about 1%, x along a and y in the plane of a and b): C₁₁ = 327, C₁₂ = 138, C₁₃ = 88.8, C₃₃ = 266, C₄₄ = 81.0, C₁₄ = 14.4, C₁₅ = 5.6.", "A polycrystal, by Hill's mean: bulk modulus 170 GPa, shear modulus 89.7 GPa, Young's modulus 229 GPa, Poisson's ratio 0.28."]}, "run_times": {"this_calculation": ["The learned potential PET-OMat, finite-difference Hessian to precondition DFT's relaxation, 4 runs (10 atoms): 9 to 10 s each on 4 vCPUs (Intel Xeon), summing to 38 s.", "VASP, vdW-DF3-opt2 relaxation in a fixed cell for the elastic constants, 4 runs (10 atoms, 6×6×6 k-mesh, 3 steps): 3.7 to 5.9 min each on 16 vCPUs, summing to 19 min.", "Together these used 5.0 vCPU-hours."]}}